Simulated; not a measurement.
{"formula": "ZrMoO4", "space_group": "C2/m", "property": "phonon spectrum", "method": {"name": "harmonic phonons by finite displacements in r²SCAN+U", "program": "The DFT code for the forces and phonopy 4.13 for the dynamical matrices, with our own scripts for the force constants, their interpolation and the sums", "known_error": "In our tests of r²SCAN on magnetic insulators, mostly with a U, the highest optical frequency at Γ, without any longitudinal shift, was typically 1% from the measured one and at worst 35% (17 crystals), and the entropy, which lacks the spins' part, up to 22% too low (4). Those tests had phonopy's usual interpolation, and not this one, which hasn't been tested against measurement. It's least sure for the softest sound waves, which it can make too stiff or too soft, and so for the displacements, above all in layers, chains or molecules."}, "notes": ["The force constants are from frozen waves at 12 distinct wavevectors, on a superlattice that is at least 9 Å across.", "Its magnetic state has less symmetry than its space group, as has any distortion that comes with it, which can split modes, and where it makes two kinds of one named point, the softer is listed.", "The LO–TO splitting is from Born charges and ε∞ found by perturbation theory with PBEsol+U, on the crystal as relaxed in PBEsol+U, with a U of 4.38 eV on Mo, so the longitudinal modes and the highest frequency are less sure than the rest.", "On a superlattice under 10 Å across the displacements may be off by 5% or more, since it has few of the long waves on which they rest.", "The sums over the modes are given whether or not the crystal survives to each temperature, and leave out anharmonicity, thermal expansion and the spins' part.", "An instability between the calculated wavevectors could be missed, as could a weak one to a uniform strain.", "The Debye temperature is that of a Debye spectrum with the same mean frequency, and can lie far from the usual one, which rests on the sound waves.", "Wavevectors q are in the reciprocal axes of the conventional cell.", "The remaining notes are on the crystal's structure and ground state.", "The gap in r²SCAN+U may be too narrow, but a U on Mo or W can also open a gap in a crystal that is really a metal.", "r²SCAN+U can choose the wrong magnetic order, or give one to a crystal that really has none.", "With a U, an order of the d orbitals can distort a crystal far more than it really does."], "caution": "Some of these results are doubtful; see the notes after them.", "values": {"has_imaginary_modes": false, "highest_frequency_cm-1": 782, "optical_frequencies_at_gamma_cm-1": [128, 131, 215, 230, 291, 316, 334, 376, 437, 441, 467, 486, 498, 590, 781], "frequencies_at_zone_boundary_cm-1": {"q = (1, 0, 1/2)": [29, 147, 198, 216, 217, 237, 265, 267, 345, 350, 440, 440, 476, 489, 497, 507, 682, 687], "q = (1, 0, 0)": [68, 68, 93, 127, 225, 229, 251, 282, 322, 363, 365, 419, 451, 467, 499, 500, 736, 767], "q = (0, 0, 1/2)": [85, 178, 184, 212, 238, 274, 282, 294, 340, 344, 400, 414, 475, 496, 550, 559, 671, 683], "q = (1/2, 1/2, 1/2)": [90, 127, 150, 164, 250, 262, 266, 292, 335, 370, 408, 428, 492, 518, 546, 558, 623, 681], "q = (1/2, 1/2, 0)": [100, 119, 158, 167, 207, 218, 228, 279, 336, 366, 371, 419, 474, 494, 522, 550, 757, 767]}, "dispersion_cm-1": {"(ζ, 0, 0)": {"ζ = 0": [0, 0, 0, 128, 138, 230, 291, 316, 326, 342, 376, 441, 442, 467, 498, 590, 724, 781], "ζ = 1/4*": [35, 46, 98, 138, 142, 237, 276, 316, 332, 340, 372, 441, 451, 466, 495, 581, 730, 782], "ζ = 1/2*": [59, 75, 135, 174, 175, 223, 248, 307, 339, 351, 372, 436, 462, 465, 492, 550, 739, 780], "ζ = 3/4*": [68, 88, 121, 143, 209, 218, 252, 289, 333, 362, 370, 425, 457, 466, 495, 514, 738, 772], "ζ = 1": [68, 68, 93, 127, 225, 229, 251, 282, 322, 363, 365, 419, 451, 467, 499, 500, 736, 767]}, "(0, ζ, 0)": {"ζ = 0": [0, 0, 0, 128, 131, 215, 277, 291, 334, 353, 376, 437, 467, 486, 498, 590, 725, 781], "ζ = 1/4*": [35, 50, 101, 128, 143, 228, 265, 291, 339, 348, 373, 432, 467, 493, 498, 580, 740, 774], "ζ = 1/2*": [62, 89, 119, 174, 175, 219, 248, 286, 347, 353, 368, 421, 467, 497, 503, 543, 756, 763], "ζ = 3/4*": [70, 100, 118, 129, 210, 219, 253, 281, 336, 367, 368, 418, 465, 480, 498, 503, 741, 769], "ζ = 1": [68, 68, 93, 127, 225, 229, 251, 282, 322, 363, 365, 419, 451, 467, 499, 500, 736, 767]}, "(0, 0, ζ)": {"ζ = 0": [0, 0, 0, 128, 132, 230, 239, 291, 316, 376, 431, 441, 467, 481, 498, 590, 666, 781], "ζ = 1/8*": [51, 52, 119, 137, 174, 228, 249, 284, 308, 371, 429, 438, 464, 474, 509, 589, 669, 771], "ζ = 1/4": [82, 96, 171, 220, 222, 241, 259, 283, 288, 352, 412, 418, 481, 484, 510, 588, 668, 744], "ζ = 3/8*": [87, 138, 205, 221, 232, 262, 277, 304, 323, 326, 403, 408, 487, 492, 520, 581, 663, 710], "ζ = 1/2": [85, 178, 184, 212, 238, 274, 282, 294, 340, 344, 400, 414, 475, 496, 550, 559, 671, 683]}}, "density_of_states": {"bin_width_cm-1": 40, "percent_of_modes": [0, 2, 6, 6, 9, 7, 10, 7, 7, 3, 10, 4, 12, 4, 2, 0, 2, 4, 3, 1]}, "mean_frequency_cm-1": 362, "mean_frequency_by_element_cm-1": {"Zr": 208, "Mo": 238, "O": 431}, "debye_temperature_of_the_mean_frequency_K": 694, "widest_gap_cm-1": 33, "branch_groups": [{"branches": 16, "range_cm-1": [0, 590], "kinetic_energy_percent": {"O": 63, "Mo": 18, "Zr": 19}}, {"branches": 2, "range_cm-1": [623, 782], "kinetic_energy_percent": {"O": 96}}], "zero_point_energy_meV_per_atom": 67.3, "vibrational_free_energy_meV_per_atom": {"50 K": 67, "100 K": 66, "200 K": 58, "298 K": 43, "600 K": -39, "1000 K": -204}, "vibrational_entropy_J_per_K_mol_atoms": {"50 K": 0.9, "100 K": 3.8, "200 K": 11.4, "298 K": 18.2, "600 K": 33.2, "1000 K": 45.3}, "isochoric_heat_capacity_J_per_K_mol_atoms": {"50 K": 2.2, "100 K": 7.1, "200 K": 14.9, "298 K": 19.0, "600 K": 23.1, "1000 K": 24.3}, "isochoric_specific_heat_at_298_K_J_per_g_K": 0.455, "mean_on_site_force_constant_N_per_m": {"Zr": 304, "Mo": 402, "O": 202}, "rms_displacement_along_one_axis_at_298_K_Å": {"Zr": 0.067, "Mo": 0.056, "O": 0.077}, "rms_displacement_along_one_axis_at_0_K_Å": {"Zr": 0.035, "Mo": 0.031, "O": 0.055}, "rms_displacement_by_axis_at_298_K_Å": {"Zr": {"a": 0.063, "b": 0.08, "c": 0.055}, "Mo": {"a": 0.058, "b": 0.058, "c": 0.051}, "O": {"a": 0.08, "b": 0.081, "c": 0.069}}}, "structure": {"cell": {"a": 6.772, "b": 6.723, "c": 3.236, "beta": 91.34}, "sites": [["Zr", "2a", 0, 0, 0], ["Mo", "2d", 0, 0.5, 0.5], ["O", "4h", 0, 0.1984, 0.5], ["O", "4i", 0.3116, 0, 0.0122]], "relaxed_in": "r²SCAN+U (U = 2.7 eV on Mo)", "starting_structure": "a calculated one from the Alexandria database"}, "ground_state": {"method": "r²SCAN+U", "program": "dft", "energy_above_hull_meV_per_atom": 67, "magnetic_order": "antiferromagnetic"}, "notes_on_the_results": {"notes": ["For the interpolation, each force constant, apart from the dipoles' part, which is summed by Ewald's method, is shared among its pair's periodic images, with weights that fall as the seventh power of their distance, and the shares are then adjusted to meet Born and Huang's conditions of rotational invariance and zero stress. That leaves the modes at the superlattice's own wavevectors as they were calculated.", "The optical frequencies at Γ are without the shift of the longitudinal modes, which takes none above the highest.", "The zone's boundary is listed only where a wave doubles the cell. The softest mode there has 70% of its kinetic energy on Zr and 30% on O, and moves the atoms mostly along b. Zr moves furthest.", "The forces are those of its calculated antiferromagnetic order at 0 K.", "Its d or f orbitals are ordered, and how its modes split depends on which of their states the search found.", "The dispersion's lines are in the reciprocal axes of the conventional cell, and run from Γ up to the wave that doubles the primitive cell. A point with * is interpolated, which is least sure for the lowest branches, and can make a real mode imaginary, or an imaginary one real. At ζ = 0 the longitudinal modes have their shift for that direction. On a superlattice under 10 Å across, a low mode with * can be off by half or more, as one was in our test of HfVGe. The moments make some equivalent directions unlike. Each line is only one of those, and its indices don't say which.", "The remaining notes are on the crystal's structure and ground state.", "The crystal's relaxation began in space group Cmmm with 6 atoms in the primitive cell, and didn't keep that symmetry.", "A U works against bonds between atoms of Mo or W, and favours moments in their place. In this crystal, atoms of Mo or W have moments, and their polyhedra share edges or faces. Not all such neighbours really bond. But if these do, their moments, their couplings and the gap may be false, and a form with shorter bonds may be more stable. An oxide may also seem much more stable than it is: of 36 with such moments, the U lowered the energy above the hull in 28, and by over 100 meV per atom in 11."]}, "run_times": {"this_property": ["r²SCAN+U single point, 133 runs (spin-polarised): from 17 s (12 atoms, 192 k-points) to 1.9 min (48 atoms, 48 k-points) on 16 vCPUs (AMD EPYC), summing to 1.8 h.", "PBEsol+U single point, 4 runs (12 atoms, spin-polarised): from 8 s (32 k-points, light settings) to 16 s (70 k-points) on 4 vCPUs (AMD EPYC), summing to 47 s.", "PBEsol+U search for the lowest filling of the orbitals, 2 runs (12 atoms, 18 k-points, spin-polarised, light settings): 3 to 17 s each on 4 vCPUs (AMD EPYC).", "PBEsol+U relaxation, 2 runs (12 atoms, spin-polarised): 18 s (70 k-points, 9 steps) and 18 s (252 k-points, 2 steps) on 16 vCPUs (AMD EPYC).", "PBEsol+U single point with band energies, 4 runs (12 atoms, 252 k-points, spin-polarised): from 10 s (bands at 15 k-points) to 19 s (bands at 45 k-points) on 16 vCPUs (AMD EPYC), summing to 61 s.", "PBEsol+U DFPT permittivity and Born charges with their ground state (12 atoms, 96 k-points, further k-points of its own for the field's response, spin-polarised): 61 s on 16 vCPUs (AMD EPYC).", "phonopy, phonon spectrum and thermal properties from given force constants (6 atoms): 2 s on 4 vCPUs (Intel Xeon).", "phonopy, phonon spectrum and thermal properties from given force constants (6 atoms): 13 s on 1 vCPU (Intel Xeon).", "phonopy, phonon density of states from given force constants (6 atoms): 6 s on 1 vCPU (Intel Xeon).", "phonopy, phonon dispersion from given force constants (6 atoms): 1 s on 1 vCPU (Intel Xeon).", "Together these used 30 vCPU-hours."]}}